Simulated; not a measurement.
{"formula": "Ta4Rh3", "space_group": "P6/mmm", "property": "optical response and colour of a metal", "method": {"name": "r²SCAN", "program": "dft", "known_error": "In our tests on 21 metals, its reflectance near 633 nm missed the measured one by 4 percentage points in the median, but by 19 to 28 in copper, TiN and AuAl₂, and in an earlier test by 38 in VN."}, "notes": ["The spectrum is that of independent particles, without local fields or spin–orbit coupling. The free electrons' damping isn't calculated, but taken as 0.1 eV. The transitions between bands are smeared by 0.1 eV, and their lifetimes, which would smooth peaks and dips, are left out.", "A reflectance is a flat surface's at normal incidence, and the colour is that of its mirror reflection in daylight. They and ε are means over polarisations. The film is free-standing and has that mean ε, and the sunlight is AM1.5G. The sphere is far smaller than the wavelength, and a value for a range is a mean over photon energy. The dip is the lowest clear local minimum from 390 to 750 nm, and its place is only rough.", "The lowest plasmon is taken as the first energy at which ε₁ rises through zero with an ε₂ under 2, or under 5 if that zero is sharp. The strongest peak of energy loss can lie far higher. Over 8 eV ε₁ often grazes zero, so the plasmon can be many eV wide, and another zero could have counted. Its energy hasn't been tested against measurement."], "structure": {"cell": {"a": 5.14, "c": 4.943}, "sites": [["Ta", "2c", "1/3", "2/3", 0], ["Ta", "2e", 0, 0, 0.248], ["Rh", "3g", 0.5, 0, 0.5]], "relaxed_in": "r²SCAN", "starting_structure": "a calculated one from the Alexandria database"}, "values": {"unscreened_plasma_energy_of_free_electrons_eV": 4.3, "least_unscreened_plasma_energy_over_polarisations_eV": 3.94, "polarisation_of_plasmon_and_onset": "along c", "lowest_plasmon_eV": 18.42, "interband_onset_eV": null, "reflectance_percent": {"450 nm": 60, "550 nm": 60, "633 nm": 64, "650 nm": 63}, "permittivity_at_633_nm": {"ε1": -0.76, "ε2": 36}, "dip_in_reflectance": {"wavelength_nm": 440, "reflectance_percent": 59}, "interband_ε2": {"0.5 eV": 97, "0.75 eV": 62, "1 eV": 51, "1.25 eV": 43, "1.5 eV": 36, "2 eV": 34, "3 eV": 23, "5 eV": 11}, "plasmonic_quality_−ε1/ε2_at_633_nm": 0.02, "colour_CIELAB": {"L*": 83, "a*": 0, "b*": 1, "C*": 1}, "sunlight_absorbed_by_an_opaque_piece_percent": 36, "daylight_through_a_10_nm_film_percent": 13, "width_of_hyperbolic_range_eV": 0.0, "absorption_of_a_small_sphere_in_water_um2_per_um3": {"400 to 700 nm": 9.4, "700 to 1350 nm": 3.3}, "mean_interband_ε2_from_800_to_2500_nm": 54}, "ground_state": {"method": "r²SCAN", "program": "dft", "energy_above_hull_meV_per_atom": 66, "magnetic_order": "none"}, "notes_on_the_results": {"notes": ["The free electrons' plasma energy is 4.30 eV (3.9 across c and 4.9 along c). The plasmon is given for light polarised along c, where the crystal conducts best. That polarisation's ε₁ first rises through zero at 1.08 eV, but with an ε₂ of 65 that is too damped to count as a plasmon. The lowest zero that is sharp, or has little loss, is the plasmon at 18.42 eV.", "For light polarised along c, the ε₂ of the transitions between bands is already over 1 at 0.3 eV, the lowest energy that is looked at, so no onset is given. A clear window, in which it stays under 1 just above the plasmon, is looked for only where the plasmon lies under 5 eV.", "At 633 nm, by axis, ε is 5.1 + 37i across c and −13 + 33i along c. Depending on the polarisation, it reflects 61% across c and 69% along c, a contrast of 7 points by the unrounded values.", "The absorption of a small sphere of it in water has no strong, clear peak between 0.5 and 5 eV, but rises to 49 μm² per μm³ by 5 eV. The sphere's plasmon needs ε₁ near −3.5 and a small ε₂.", "From 1.17 eV to 2.38 eV, ε₁ is negative for one polarisation and positive for another, and that is the widest of several such stretches. But to count as hyperbolic it has to be larger in size than ε₂ in both, and no such range is 0.05 eV wide. Within that stretch it comes nearest at 1.71 eV, where ε is 13 + 36i across c and −14 + 40i along c."]}, "run_times": {"this_property": ["r²SCAN single point with independent-particle optics (7 atoms, 9×9×9 k-mesh, 123 bands, k·p interpolation between the k-points): 39 s on 4 vCPUs (AMD EPYC)."]}}